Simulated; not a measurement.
{"material": "P6₃/mmc Cr₂AlC(0001) on P4₂/mnm TaO₂(100)", "family": "joints between two conductors", "design": {"substrate": "TaO2", "film": "Cr2AlC", "fit": 1}, "method": "One abrupt interface between two stoichiometric slabs in vacuum, at 0 K, with the film strained to the substrate. Indices are on the axes of each space group's standard setting. Each crystal was relaxed beforehand in r²SCAN+rVV10 in VASP. The learned potential PET-MAD ranked its faces and endings, and with D3 chose the arrangement, and but for magnetic metals and some other magnets set the film's thinning and inner displacements and each slab's far face, which DFT holds as they are. r²SCAN+rVV10 in our DFT code (PAW, 480 eV, dipole correction) relaxed up to 6 Å on each side of the interface, and the same atoms of each slab alone, for up to three pairs of endings. The values are those of the pair with the highest work of separation less the cost of its two cuts, which is the potential's less what the bare slabs gain in DFT.", "check_against_measurements": {"summary": "The works were compared with published values for 30 pairs. The 6 pairs of solid elements, whose values rest on estimated surface energies, were 0.27 J/m² off (root mean square), but the 24 of a metal on a carbide, nitride or boride, mostly measured as liquid drops and then raised by 28% (the median by which the solid metals' calculated surface energies exceed their liquids' measured surface tensions), were 1.3 J/m² too high on average, and their differences hardly beat predicting none (1.15 against 1.26 J/m²). The work functions of 41 faces, nearly all of elements, were 0.31 eV off, and 0.11 eV too low on average. Works between other compounds, and the distance, are unchecked. About a fifth of the library was added after this comparison: most of its magnets, ordered alloys and semimetals, every crystal of over 24 atoms, and those with Pr, Nd or a noble gas.", "properties": {"work of separation": {"bar": "missed, with an error in a change of 1.18 J/m², against a bar of 0.45 and 1.44 for predicting no change", "least_change_taken_as_resolved": "1.45 J/m²"}, "contact potential": {"bar": "missed, with an error in a change of 0.41 eV, against a bar of 0.30 and 0.82 for predicting no change", "least_change_taken_as_resolved": "0.45 eV"}}}, "warnings": ["Cr₂AlC is taken to have no magnetic order, and so has no spin here, whether or not r²SCAN would give it a moment.", "Nothing tests how far the two crystals would react in time, or whether this interface could be grown. Other faces, endings or oxygen contents can give very different values."], "substrate": {"formula": "TaO2", "space_group": "P4_2/mnm", "lattice_lengths_A": [4.948, 4.948, 2.853], "face": "(100)", "cells_in_the_ending": 1, "outer_planes_before_relaxing": "O, Ta at 1.1 Å, O at 2.1 Å, O at 2.5 Å", "on_the_relaxed_bare_face": "each element's outermost atom lies at a depth of 0.0 Å for O and 1.0 Å for Ta", "bare_work_function_eV": 4.34}, "film": {"formula": "Cr2AlC", "space_group": "P6_3/mmc", "lattice_lengths_A": [2.824, 2.824, 12.603], "face": "(0001)", "cells_in_the_ending": 1, "outer_planes_before_relaxing": "Cr, C at 1.1 Å, Cr at 2.1 Å", "on_the_relaxed_bare_face": "each element's outermost atom lies at a depth of 0.0 Å for Cr, 1.0 Å for C and 4.1 Å for Al", "note": "The lattice lengths are the unstrained crystal's, and the bare levels the strained film's.", "bare_work_function_eV": 4.69}, "fit": "4 cells of Cr₂AlC(0001) on 2 of TaO₂(100), with [2-1-10] along [001], in 28.2 Å² and 62 atoms; the film is strained by +1.1% and +1.0% in the plane and −0.9% along its normal", "values": {"work_of_separation_J_per_m2": 2.86, "shortest_distance_across_A": 1.96, "contact_potential_eV": 0.35}, "standard_errors": {}, "definitions": {"work_of_separation_J_per_m2": "The energy to part the interface into two relaxed slabs, with the film still strained.", "shortest_distance_across_A": "The shortest distance between an atom of the substrate and one of the film.", "contact_potential_eV": "The film's work function less the substrate's, on the bare faces that join."}, "search": ["the learned potential PET-MAD, with D3's dispersion, relaxed 32 placings of 2 pairs of endings, and has a work of separation of 2.77 J/m² for this one", "TaO₂ ends, before relaxing and in one cell of its face, in O, Ta at 1.1 Å, O at 2.1 Å, O at 2.5 Å", "Cr₂AlC ends, before relaxing and in one cell of its face, in Cr, C at 1.1 Å, Cr at 2.1 Å"], "other_endings": ["in the same DFT with Cr₂AlC ending in Al, Cr at 2.1 Å, which ranks 0.87 J/m² behind: contact potential +0.16 eV and work of separation 1.92 J/m², with a bare work function of 4.50 eV for Cr₂AlC and Al–O nearest across (its joined cell's furthest atom, of O, moved 0.30 Å)"], "bonding": "shortest distance across 1.96 Å (Cr–O, the film's atom first); contacts within 1.17 times their covalent radii and 0.7 Å of both atoms' shortest: Cr–O 21.2 per nm² at 1.96–2.35 Å", "structure": {"cell_A": [[-5.707, 0.0, 0.0], [-2.853, -4.948, 0.0], [0.0, 0.0, 38.4]], "symbols": "O Ta O O Ta O O Ta O O Ta O O Ta O O Ta O O Ta O O Ta O O Ta O O Ta O Al Cr C Cr Al Cr C Cr Al Cr C Cr Al Cr C Cr Al Cr C Cr Al Cr C Cr Al Cr C Cr Al Cr C Cr", "substrate_atoms": 30, "positions_from_the_learned_potential_A": [[-4.28, -4.56, 7.31], [-2.85, -0.05, 8.55], [-4.28, -1.33, 9.24], [-5.71, -3.67, 9.9], [-4.28, -2.49, 10.92], [-5.71, -1.33, 11.89], [-4.28, -3.85, 12.34], [-2.85, 0.0, 13.39], [-4.28, -1.11, 14.38], [-5.71, -3.57, 14.79], [-4.35, -2.47, 15.86], [-5.71, -1.34, 16.87], [-4.3, -3.87, 17.29], [-2.86, -0.01, 18.32], [-4.28, -1.36, 19.19], [-7.13, -4.56, 7.31], [-5.7, -0.05, 8.55], [-1.42, -1.33, 9.24], [-2.86, -3.67, 9.9], [-7.13, -2.49, 10.92], [-2.86, -1.33, 11.89], [-7.14, -3.85, 12.34], [0.0, 0.0, 13.39], [-1.43, -1.11, 14.38], [-2.86, -3.53, 14.83], [-7.06, -2.47, 15.86], [-2.86, -1.43, 16.82], [-7.13, -3.87, 17.28], [-2.85, -4.91, 18.35], [-1.43, -1.31, 19.19], [-2.85, -4.02, 31.09], [-7.13, -4.84, 28.93], [-7.13, -3.19, 27.88], [-2.85, -4.01, 26.81], [-7.13, -4.83, 24.73], [-2.83, -3.98, 22.62], [-7.13, -3.16, 21.53], [-7.13, -4.87, 20.57], [-5.71, -4.02, 31.09], [-4.28, -4.84, 28.93], [-4.28, -3.19, 27.88], [-5.7, -4.01, 26.81], [-4.28, -4.84, 24.72], [-5.72, -3.98, 22.63], [-4.28, -3.17, 21.63], [-4.29, -4.84, 20.59], [-4.28, -1.55, 31.09], [-2.85, -2.36, 28.93], [-2.85, -0.72, 27.88], [-4.28, -1.54, 26.81], [-2.85, -2.36, 24.73], [-4.28, -1.55, 22.67], [-2.85, -0.72, 21.68], [-2.91, -2.33, 20.54], [-1.43, -1.55, 31.09], [-5.71, -2.36, 28.93], [-5.71, -0.72, 27.88], [-1.42, -1.54, 26.81], [-5.71, -2.36, 24.73], [-1.42, -1.57, 22.63], [-5.71, -0.71, 21.67], [-5.64, -2.32, 20.54]], "relaxed_positions_A": [[-4.28, -4.56, 7.31], [-2.85, -0.05, 8.55], [-4.28, -1.33, 9.24], [-5.71, -3.67, 9.9], [-4.28, -2.49, 10.92], [-5.71, -1.33, 11.89], [-4.28, -3.85, 12.34], [-2.85, 0.0, 13.39], [-4.27, -1.13, 14.37], [-5.71, -3.59, 14.77], [-4.36, -2.47, 15.87], [-5.71, -1.33, 16.86], [-4.29, -3.87, 17.28], [-2.86, -0.02, 18.32], [-4.3, -1.34, 19.12], [-7.13, -4.56, 7.31], [-5.7, -0.05, 8.55], [-1.42, -1.33, 9.24], [-2.86, -3.67, 9.9], [-7.13, -2.49, 10.92], [-2.86, -1.33, 11.89], [-7.14, -3.85, 12.34], [0.0, 0.0, 13.39], [-1.44, -1.13, 14.37], [-2.86, -3.57, 14.82], [-7.06, -2.47, 15.87], [-2.86, -1.42, 16.82], [-7.13, -3.87, 17.28], [-2.86, -4.9, 18.37], [-1.42, -1.34, 19.12], [-2.85, -4.16, 31.14], [-7.13, -4.98, 28.98], [-7.13, -3.33, 27.94], [-2.85, -4.15, 26.86], [-7.13, -4.95, 24.79], [-2.86, -4.11, 22.65], [-7.14, -3.28, 21.55], [-7.13, -5.03, 20.62], [-5.71, -4.16, 31.14], [-4.28, -4.98, 28.98], [-4.28, -3.33, 27.94], [-5.71, -4.15, 26.86], [-4.28, -4.95, 24.79], [-5.71, -4.11, 22.65], [-4.28, -3.28, 21.56], [-4.28, -5.02, 20.62], [-4.28, -1.68, 31.14], [-2.85, -2.5, 28.98], [-2.85, -0.85, 27.94], [-4.28, -1.68, 26.86], [-2.85, -2.51, 24.8], [-4.28, -1.69, 22.75], [-2.85, -0.85, 21.74], [-2.86, -2.43, 20.62], [-1.43, -1.68, 31.14], [-5.71, -2.5, 28.98], [-5.71, -0.85, 27.94], [-1.43, -1.68, 26.86], [-5.71, -2.51, 24.8], [-1.43, -1.69, 22.74], [-5.71, -0.85, 21.75], [-5.71, -2.42, 20.62]], "largest_force_eV_per_A": 0.032}, "run_times": ["structure search with the learned potential PET-MAD and D3 (62 atoms): 132 s on 16 vCPUs (AMD EPYC).", "r²SCAN+rVV10 relaxation of a slab in our DFT code, 5 runs (30 to 62 atoms): 24 to 231 s each on 16 vCPUs (AMD EPYC, Intel Xeon).", "r²SCAN+rVV10 single point of a slab in our DFT code, 5 runs (30 to 62 atoms): 27 to 144 s each on 16 vCPUs (AMD EPYC, Intel Xeon)."]}